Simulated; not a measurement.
{"formula": "LuMoO4", "space_group": "C2/c", "property": "shifts of the vibrations at Γ with pressure", "method": {"name": "harmonic modes at Γ, from force constants by displacements in r²SCAN+U, in cells with 2% less and more volume, with the shape and atoms relaxed, in the same magnetic order", "program": "The DFT code, with our own scripts for the modes and their slopes", "known_error": "We haven't tested a magnet's slopes against measurement, but in 14 insulators without moments, half of 62 measured slopes, all under 10 cm⁻¹ per GPa, were met within 0.4."}, "notes": ["A Grüneisen parameter is −d ln ν/d ln V, and a slope is that times the frequency over the bulk modulus, both at zero pressure and 0 K.", "In our tests, two codes' Grüneisen parameters differed by up to 0.15 for lines above 170 cm⁻¹, and mostly by up to 0.4 for those from 90 to 150, and none under 90 was compared. For a line near 90 cm⁻¹ that pressure softens fast, they were −5.9 and −4.4.", "Polar modes are taken at their transverse frequencies.", "The magnetic order lowers the symmetry, and so splits some lines. Their means are given.", "The cell's angles change too, so the axes' changes needn't add up to the volume's.", "The remaining notes are on the crystal's structure and ground state.", "The gap in r²SCAN+U may be too narrow, but a U on Mo or W can also open a gap in a crystal that is really a metal.", "r²SCAN+U can choose the wrong magnetic order, or give one to a crystal that really has none.", "A U can give moments to a compound with one d electron that really has none, as it does the metal SrVO₃, and VO₂, whose ions really pair."], "caution": "The crystal's structure or ground state is in some doubt; see the notes after the results.", "values": {"highest_mode_slope_cm-1_per_GPa": 3.8, "highest_mode_gruneisen_parameter": 0.82, "least_gruneisen_parameter_of_modes_from_50_cm-1": -0.8, "modes": [{"frequency_cm-1": 111, "symmetry": "Bg", "allowed_in": "Raman", "gruneisen_parameter": 1.8, "slope_cm-1_per_GPa": 1.2, "kinetic_energy_and_motion": "Lu 91%"}, {"frequency_cm-1": 119, "symmetry": "Bg", "allowed_in": "Raman", "gruneisen_parameter": 2.1, "slope_cm-1_per_GPa": 1.4, "kinetic_energy_and_motion": "Lu 83%, Mo 16%"}, {"frequency_cm-1": 124, "symmetry": "Ag", "allowed_in": "Raman", "gruneisen_parameter": 2.4, "slope_cm-1_per_GPa": 1.7, "kinetic_energy_and_motion": "Lu 83%"}, {"frequency_cm-1": 152, "symmetry": "Au", "allowed_in": "infrared", "gruneisen_parameter": 2.6, "slope_cm-1_per_GPa": 2.3, "kinetic_energy_and_motion": "Mo 50%, Lu 41%"}, {"frequency_cm-1": 162, "symmetry": "Bu", "allowed_in": "infrared", "gruneisen_parameter": 1.8, "slope_cm-1_per_GPa": 1.7, "kinetic_energy_and_motion": "O 62%, Lu 29%"}, {"frequency_cm-1": 179, "symmetry": "Bu", "allowed_in": "infrared", "gruneisen_parameter": 2.16, "slope_cm-1_per_GPa": 2.2, "kinetic_energy_and_motion": "Lu 46%, Mo 29%, O 25%"}, {"frequency_cm-1": 200, "symmetry": "Bg", "allowed_in": "Raman", "gruneisen_parameter": 0.68, "slope_cm-1_per_GPa": 0.8, "kinetic_energy_and_motion": "Mo 72%, Lu 16%; shifts MoO₄ groups"}, {"frequency_cm-1": 201, "symmetry": "Bu", "allowed_in": "infrared", "gruneisen_parameter": -0.8, "slope_cm-1_per_GPa": -0.9, "kinetic_energy_and_motion": "O 64%, Mo 25%"}, {"frequency_cm-1": 206, "symmetry": "Ag", "allowed_in": "Raman", "gruneisen_parameter": 1.79, "slope_cm-1_per_GPa": 2.1, "kinetic_energy_and_motion": "Mo 56%, O 30%; shifts MoO₄ groups"}, {"frequency_cm-1": 228, "symmetry": "Bu", "allowed_in": "infrared", "gruneisen_parameter": 2.43, "slope_cm-1_per_GPa": 3.2, "kinetic_energy_and_motion": "O 58%, Mo 36%; bends MoO₄ groups"}, {"frequency_cm-1": 230, "symmetry": "Bg", "allowed_in": "Raman", "gruneisen_parameter": 2.0, "slope_cm-1_per_GPa": 2.7, "kinetic_energy_and_motion": "Mo 59%, O 35%; shifts MoO₄ groups"}, {"frequency_cm-1": 240, "symmetry": "Ag", "allowed_in": "Raman", "gruneisen_parameter": 1.55, "slope_cm-1_per_GPa": 2.1, "kinetic_energy_and_motion": "O 99%; turns MoO₄ groups"}, {"frequency_cm-1": 242, "symmetry": "Au", "allowed_in": "infrared", "gruneisen_parameter": 1.18, "slope_cm-1_per_GPa": 1.6, "kinetic_energy_and_motion": "O 88%; bends MoO₄ groups"}, {"frequency_cm-1": 294, "symmetry": "Au", "allowed_in": "infrared", "gruneisen_parameter": 1.12, "slope_cm-1_per_GPa": 1.9, "kinetic_energy_and_motion": "O 100%; turns MoO₄ groups"}, {"frequency_cm-1": 312, "symmetry": "Ag", "allowed_in": "Raman", "gruneisen_parameter": 0.96, "slope_cm-1_per_GPa": 1.7, "kinetic_energy_and_motion": "O 86%; bends MoO₄ groups"}, {"frequency_cm-1": 325, "symmetry": "Bg", "allowed_in": "Raman", "gruneisen_parameter": 0.83, "slope_cm-1_per_GPa": 1.6, "kinetic_energy_and_motion": "O 90%"}, {"frequency_cm-1": 339, "symmetry": "Bu", "allowed_in": "infrared", "gruneisen_parameter": 1.78, "slope_cm-1_per_GPa": 3.5, "kinetic_energy_and_motion": "O 95%; turns MoO₄ groups"}, {"frequency_cm-1": 360, "symmetry": "Ag", "allowed_in": "Raman", "gruneisen_parameter": 1.1, "slope_cm-1_per_GPa": 2.3, "kinetic_energy_and_motion": "O 98%; bends MoO₄ groups"}, {"frequency_cm-1": 386, "symmetry": "Bg", "allowed_in": "Raman", "gruneisen_parameter": 1.6, "slope_cm-1_per_GPa": 3.6, "kinetic_energy_and_motion": "O 82%, Mo 16%; turns MoO₄ groups"}, {"frequency_cm-1": 399, "symmetry": "Bg", "allowed_in": "Raman", "gruneisen_parameter": 1.17, "slope_cm-1_per_GPa": 2.7, "kinetic_energy_and_motion": "O 98%; bends MoO₄ groups"}, {"frequency_cm-1": 401, "symmetry": "Bu", "allowed_in": "infrared", "gruneisen_parameter": 1.43, "slope_cm-1_per_GPa": 3.3, "kinetic_energy_and_motion": "O 95%; turns MoO₄ groups"}, {"frequency_cm-1": 452, "symmetry": "Bg", "allowed_in": "Raman", "gruneisen_parameter": 1.47, "slope_cm-1_per_GPa": 3.9, "kinetic_energy_and_motion": "O 99%; stretches Lu–O"}, {"frequency_cm-1": 456, "symmetry": "Au", "allowed_in": "infrared", "gruneisen_parameter": 0.9, "slope_cm-1_per_GPa": 2.4, "kinetic_energy_and_motion": "O 90%; bends MoO₄ groups"}, {"frequency_cm-1": 468, "symmetry": "Ag", "allowed_in": "Raman", "gruneisen_parameter": 1.2, "slope_cm-1_per_GPa": 3.2, "kinetic_energy_and_motion": "O 99%; bends MoO₄ groups"}, {"frequency_cm-1": 519, "symmetry": "Au", "allowed_in": "infrared", "gruneisen_parameter": 1.11, "slope_cm-1_per_GPa": 3.3, "kinetic_energy_and_motion": "O 98%; bends MoO₄ groups"}, {"frequency_cm-1": 551, "symmetry": "Bu", "allowed_in": "infrared", "gruneisen_parameter": 0.67, "slope_cm-1_per_GPa": 2.1, "kinetic_energy_and_motion": "O 78%, Mo 22%; stretches Mo–O antisymmetrically"}, {"frequency_cm-1": 623, "symmetry": "Au", "allowed_in": "infrared", "gruneisen_parameter": 1.27, "slope_cm-1_per_GPa": 4.6, "kinetic_energy_and_motion": "O 96%; stretches Mo–O antisymmetrically"}, {"frequency_cm-1": 645, "symmetry": "Bg", "allowed_in": "Raman", "gruneisen_parameter": 1.03, "slope_cm-1_per_GPa": 3.9, "kinetic_energy_and_motion": "O 95%; stretches Mo–O antisymmetrically"}, {"frequency_cm-1": 657, "symmetry": "Ag", "allowed_in": "Raman", "gruneisen_parameter": 0.72, "slope_cm-1_per_GPa": 2.7, "kinetic_energy_and_motion": "O 91%; stretches Mo–O antisymmetrically"}, {"frequency_cm-1": 662, "symmetry": "Bu", "allowed_in": "infrared", "gruneisen_parameter": 1.03, "slope_cm-1_per_GPa": 4.0, "kinetic_energy_and_motion": "O 85%, Mo 15%; stretches Mo–O antisymmetrically"}, {"frequency_cm-1": 725, "symmetry": "Bg", "allowed_in": "Raman", "gruneisen_parameter": 0.98, "slope_cm-1_per_GPa": 4.1, "kinetic_energy_and_motion": "O 86%; stretches Mo–O antisymmetrically"}, {"frequency_cm-1": 775, "symmetry": "Au", "allowed_in": "infrared", "gruneisen_parameter": 0.73, "slope_cm-1_per_GPa": 3.3, "kinetic_energy_and_motion": "O 100%; stretches Mo–O symmetrically"}, {"frequency_cm-1": 808, "symmetry": "Ag", "allowed_in": "Raman", "gruneisen_parameter": 0.82, "slope_cm-1_per_GPa": 3.8, "kinetic_energy_and_motion": "O 96%; stretches Mo–O"}], "bulk_modulus_GPa": 173, "percent_change_of_axes_for_1_percent_of_volume": {"a": 0.32, "b": 0.45, "c": 0.23}}, "structure": {"cell": {"a": 6.89, "b": 10.843, "c": 5.028, "beta": 131.41}, "sites": [["Lu", "4e", 0, 0.1317, 0.25], ["Mo", "4e", 0, 0.6018, 0.25], ["O", "8f", 0.1508, 0.2924, 0.6428], ["O", "8f", 0.2458, 0.4664, 0.2129]], "relaxed_in": "r²SCAN+U (U = 2.7 eV on Mo)", "starting_structure": "a calculated one from the Alexandria database"}, "ground_state": {"method": "r²SCAN+U", "program": "dft", "energy_above_hull_meV_per_atom": 0, "magnetic_order": "antiferromagnetic"}, "notes_on_the_results": {"notes": ["A separate calculation of its harmonic spectrum, by frozen waves, found no imaginary mode at its own wavevectors.", "The remaining notes are on the crystal's structure and ground state.", "A U works against bonds between atoms of Mo or W, and favours moments in their place. In this crystal, atoms of Mo or W have moments, and their polyhedra share edges or faces. Not all such neighbours really bond. But if these do, their moments, their couplings and the gap may be false, and a form with shorter bonds may be more stable. An oxide may also seem much more stable than it is: of 36 with such moments, the U lowered the energy above the hull in 28, and by over 100 meV per atom in 11."]}, "run_times": {"this_property": ["r²SCAN+U relaxation in a fixed cell, 9 runs (24 atoms, 160 k-points, spin-polarised): from 40 s (2 steps) to 4.3 min (5 steps) on 16 vCPUs, summing to 23 min.", "r²SCAN+U finite-difference Γ-point phonons with their ground state, 3 runs (24 atoms, 90 k-points, spin-polarised): 31 to 53 min each on 16 vCPUs (Intel Xeon), summing to 2.1 h.", "Together these used 39 vCPU-hours."]}}